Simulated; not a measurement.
{"formula": "Sr2NiPd4Ge3", "space_group": "P-4m2", "property": "plasma frequency and Fermi velocity", "method": {"name": "r²SCAN", "program": "The DFT code and BoltzTraP2 26.3.1", "known_error": "In our tests on 28 metals, its plasma frequencies missed the measured ones by 13% in the median and were mostly too high, most of all in the magnets Fe and FeSn, at 1.7 and 2.6 times the measured."}, "notes": ["BoltzTraP2 interpolated the bands from 4573 irreducible k-points. The sums over the Fermi surface are at 300 K, without spin–orbit coupling, averaged over magnetic domains. The plasma frequency is Drude's, unscreened. All electrons are taken to have one mean free path λ, which isn't calculated. Correlations that make electrons heavier are left out.", "These are the figures of the magnetic order that is given, and can change much with that order.", "The remaining notes are on the crystal's structure and ground state.", "r²SCAN can give a metal moments that are too large, or that the real one lacks, and can choose the wrong order."], "caution": "The crystal's structure or ground state is in some doubt; see the notes after the results.", "values": {"plasma_frequency_eV": 3.56, "rms_fermi_velocity_1e5_m_per_s": 4.14, "resistivity_times_mean_free_path_1e-16_ohm_m2": 17.4, "lowest_plasma_frequency_eV": 2.09, "highest_plasma_frequency_eV": 4.1, "resistivity_times_mean_free_path_along_best_axis_1e-16_ohm_m2": 13.5, "resistivity_times_mean_free_path_along_worst_axis_1e-16_ohm_m2": 42.3}, "structure": {"cell": {"a": 4.342, "c": 10.202}, "sites": [["Sr", "2g", 0, 0.5, 0.243], ["Ni", "1a", 0, 0, 0], ["Pd", "1c", 0.5, 0.5, 0.5], ["Pd", "1d", 0, 0, 0.5], ["Pd", "2g", 0, 0.5, 0.8735], ["Ge", "1b", 0.5, 0.5, 0], ["Ge", "2g", 0, 0.5, 0.6269]], "relaxed_in": "r²SCAN", "starting_structure": "a calculated one from the Alexandria database"}, "ground_state": {"method": "r²SCAN", "program": "dft", "energy_above_hull_meV_per_atom": 77, "magnetic_order": "antiferromagnetic"}, "notes_on_the_results": {"notes": ["The plasma frequency is 4.10 eV in the ab plane and 2.09 along c, with a root mean square of 3.56. On their own k-mesh, these sums have 0.54 states per eV and atom at the Fermi level.", "The resistivity times λ is 13.5 × 10⁻¹⁶ Ω m² in the ab plane and 42.3 along c, with a harmonic mean of 17.4.", "The remaining notes are on the crystal's structure and ground state.", "In its magnetic order, a distortion shifts atoms by up to 0.02 Å, which is averaged out in the structure that is given."]}, "run_times": {"this_property": ["r²SCAN single point with band energies, 30 runs (20 atoms, 256 k-points, spin-polarised): from 1.7 min (bands at 45 k-points) to 11 min (bands at 270 k-points) on 16 vCPUs, summing to 2.7 h.", "BoltzTraP2, band interpolation and Boltzmann transport, 5 runs (20 atoms, 26 bands): from 4 s (45 irreducible k-points) to 26 s (1,750 irreducible k-points) on 4 vCPUs (Intel Xeon), summing to 48 s.", "BoltzTraP2, band interpolation and Boltzmann transport (20 atoms, 26 bands, 4,573 irreducible k-points): 84 s on 32 vCPUs (Intel Xeon).", "Together these used 43 vCPU-hours."]}}